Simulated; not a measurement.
{"formula": "PtZn2", "space_group": "Immm", "property": "Bader charges", "method": {"name": "r²SCAN, with Bader's analysis of the density", "program": "our DFT code", "known_error": "In our tests on over 100 crystals, our DFT code's and VASP's mean charges of an element differed by 0.01 e in the median, and by about 0.3 e at most, in perchlorates, where our DFT code's match a calculation with all the electrons."}, "notes": ["A Bader charge is not an oxidation state: in a salt it's usually smaller, and in an alloy it also counts how the atoms share the space.", "Our own script averages the atoms' charges, and gives any maximum of the density on a bond between two like atoms of a non-metal or metalloid to those atoms.", "Electrons between the atoms, as in an electride, count as an atom's unless the density has a maximum there.", "The values leave out spin–orbit coupling."], "caution": "The crystal's structure or ground state is in some doubt; see the notes after the results.", "structure": {"cell": {"a": 2.803, "b": 3.719, "c": 8.11}, "sites": [["Pt", "2a", 0, 0, 0], ["Zn", "4i", 0, 0, 0.3353]], "relaxed_in": "r²SCAN", "starting_structure": "a calculated one from the Alexandria database"}, "values": {"mean_charges_e": {"Pt": -0.92, "Zn": 0.46}, "mean_basin_volumes_Å3": {"Pt": 19.4, "Zn": 11.4}}, "ground_state": {"method": "r²SCAN", "program": "our DFT code", "energy_above_hull_meV_per_atom": 33, "magnetic_order": "none"}, "notes_on_the_results": {"notes": ["The remaining notes are on the crystal's structure and ground state.", "The crystal lies 33 meV per atom above another structure of this formula, one from Alexandria in space group Cmcm."]}, "run_times": {"this_property": ["Our DFT code, r²SCAN single point with Bader charges (3 atoms, 5,488 k-points): 36 s on 4 vCPUs (Intel Xeon)."]}}